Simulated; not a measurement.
{"formula": "MgZrRhGa", "space_group": "F-43m", "property": "orbital make-up of the electronic states", "method": {"name": "r²SCAN, with Löwdin's projections of the states", "program": "our DFT code", "known_error": "In our tests on 61 crystals, our DFT code and VASP agreed within 0.05 eV on a centre and 1 point on a share nine times in ten, but another choice of orbitals often changes a share by 10 to 60% of itself, and typically moves a centre by 0.1 eV, or by 0.3 for an early metal's d and 0.7 for a metal's p."}, "notes": ["Our DFT code projects the states on free atoms' orbitals, made orthogonal by Löwdin's method, and our own script averages over energy, so counts and shares are approximate.", "A shell's centre is the mean energy of the middle 80% of its filled states, over all its element's atoms, and its marks are the means around their 10% and 90% points. Its count includes its share of the bonds, so a formally empty shell has one too.", "Energies are from the Fermi level, and states are counted down to −12 eV, or −17 for Zr 4d, Ga 4s and Ga 4p. A shell may have gaps between its marks, so its centre is a mean and needn't be a level. Weight in a distant band can pull a mark far out, and the centre too.", "Densities of states are of both spins, and are converged to about 5%, except beside narrow peaks and in dips. Those at the Fermi level are averaged over about 0.1 eV, so beside a steep edge they take in its tail.", "The rest of the states lies in shells that aren't named, such as most elements' outer s, or in no orbital, as between the atoms. Most metals' empty p shells aren't projected on, so their neighbours' counts and shares take in part of that weight."], "structure": {"cell": {"a": 6.478}, "sites": [["Mg", "4a", 0, 0, 0], ["Zr", "4b", 0.5, 0.5, 0.5], ["Rh", "4c", 0.25, 0.25, 0.25], ["Ga", "4d", 0.75, 0.75, 0.75]], "relaxed_in": "r²SCAN", "starting_structure": "a calculated one from the Alexandria database"}, "values": {"filled_shells": {"Zr 4d": {"electrons_per_atom": 3.3, "centre_eV": -2.21, "lower_mark_eV": -5.2, "upper_mark_eV": -0.3}, "Rh 4d": {"electrons_per_atom": 8.4, "centre_eV": -2.47, "lower_mark_eV": -3.7, "upper_mark_eV": -1.2}, "Ga 4s": {"electrons_per_atom": 1.3, "centre_eV": -6.84, "lower_mark_eV": -8.1, "upper_mark_eV": -2.3}, "Ga 4p": {"electrons_per_atom": 2.7, "centre_eV": -2.86, "lower_mark_eV": -4.8, "upper_mark_eV": -0.8}}, "states_at_the_fermi_level_per_eV_per_atom": 0.54, "mean_states_per_eV_per_atom_in_ranges_from_the_fermi_level": {"−1.5 to 0 eV": 0.62, "−0.3 to 0 eV": 0.55, "0 to 0.3 eV": 0.31, "0 to 1.5 eV": 0.4}, "shares_at_the_fermi_level_percent": {"Zr 4d": 49, "Rh 4d": 27, "Ga 4p": 11, "Ga 4s": 2, "the rest": 11}, "states_at_the_fermi_level_per_eV_per_atom_of_its_element": {"Zr 4d": 1.06, "Rh 4d": 0.58, "Ga 4s": 0.042, "Ga 4p": 0.23}}, "ground_state": {"method": "r²SCAN", "program": "our DFT code", "energy_above_hull_meV_per_atom": 100, "magnetic_order": "none"}, "notes_on_the_results": {"notes": ["Within 1.5 eV of the Fermi level the density of states, per eV and atom and averaged over about 0.1 eV, is highest (0.93) at +1.45 eV. Within 1.5 eV of the Fermi level it is lowest (0.19) at +0.25 eV."]}, "run_times": {"this_property": ["Our DFT code, r²SCAN single point with density of states (4 atoms, 10×10×10 k-mesh, 18×18×18 k-mesh for the density of states): 32 s on 4 vCPUs (Intel Xeon)."]}}